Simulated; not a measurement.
{"formula": "Ca3(BO3)P", "space_group": "P6_3/mmc", "property": "electric field gradients and quadrupole couplings", "method": {"name": "r²SCAN", "program": "dft", "known_error": "In our tests on 74 crystals, 83 quadrupole couplings of various elements lay typically 10% from the measured ones, and within 25% four times in five, though small ones can be far off."}, "notes": ["The gradients are for atoms at rest. Vzz is the tensor's principal value of largest size. A coupling is the size of eQVzz/h, for the isotope's tabulated quadrupole moment Q (Stone, IAEA, INDC(NDS)-0833, 2021). A site's number counts its element's sites in the structure's order.", "The remaining notes are on the crystal's structure and ground state.", "The gap in r²SCAN is typically 20 to 30% too narrow, by our tests."], "structure": {"cell": {"a": 5.052, "c": 11.87}, "sites": [["Ca", "2b", 0, 0, 0.25], ["Ca", "4f", "1/3", "2/3", 0.6029], ["B", "2c", "1/3", "2/3", 0.25], ["P", "2a", 0, 0, 0], ["O", "6h", 0.4895, 0.979, 0.25]], "relaxed_in": "r²SCAN", "starting_structure": "a calculated one, made by putting other elements into a structure from the Materials Project or the Crystallography Open Database and relaxing it with the learned potential PET-OMat"}, "values": {"sites": {"Ca1": {"Vzz_1e21_V_per_m2": 0.31, "asymmetry": 0.0, "isotope": "43Ca", "quadrupole_coupling_size_MHz": 0.309, "highest_NQR_line_MHz": 0.066}, "Ca2": {"Vzz_1e21_V_per_m2": -1.23, "asymmetry": 0.0, "isotope": "43Ca", "quadrupole_coupling_size_MHz": 1.22, "highest_NQR_line_MHz": 0.261}, "B": {"Vzz_1e21_V_per_m2": 2.86, "asymmetry": 0.0, "Vzz_axis": "along c", "isotope": "11B", "quadrupole_coupling_size_MHz": 2.8, "highest_NQR_line_MHz": 1.4}, "P": {"Vzz_1e21_V_per_m2": -3.0, "asymmetry": 0.0}, "O": {"Vzz_1e21_V_per_m2": -4.58, "asymmetry": 0.58, "isotope": "17O", "quadrupole_coupling_size_MHz": 2.83, "highest_NQR_line_MHz": 0.804}}}, "ground_state": {"method": "r²SCAN", "program": "dft", "energy_above_hull_meV_per_atom": 0, "magnetic_order": "none"}, "notes_on_the_results": {"notes": ["By Löwdin's projections, B's p orbital along the axis of Vzz holds 0.54 electrons, and the two across it 0.66 each on average. These counts move charge from anions to cations, so they compare only between sites with like neighbours, and to about 0.03 electron. In our tests an imbalance of under 0.2 electron followed the gradient poorly."]}, "run_times": {"this_property": ["r²SCAN single point with electric field gradients (16 atoms, 256 k-points): 12 s on 4 vCPUs (AMD EPYC).", "r²SCAN single point (16 atoms, 256 k-points): 15 s on 4 vCPUs (AMD EPYC).", "Together these used 1.8 vCPU-minutes."]}}